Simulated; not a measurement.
{"formula": "CrVWO6", "space_group": "P-31c", "property": "electric field gradients and quadrupole couplings", "method": {"name": "r²SCAN+U (U = 1 eV on Cr, 1 eV on V and 3 eV on W)", "program": "dft", "known_error": "In our tests on 74 crystals, none a known magnet or with a U, 83 quadrupole couplings lay typically 10% from the measured ones, but small ones can be far off, and in four salts with nearly degenerate d orbitals Fe's Mössbauer splittings were mostly 1.6 to 3 times too large."}, "notes": ["The gradients are for atoms at rest. Vzz is the tensor's principal value of largest size. A coupling is the size of eQVzz/h, for the isotope's tabulated quadrupole moment Q (Stone, IAEA, INDC(NDS)-0833, 2021).", "Spin–orbit coupling is left out, which can move the gradients at and beside W. In our tests it moved some heavy elements' by next to nothing, and Bi's in Bi₂Se₃ by over half.", "We haven't compared a gradient at W with measurement, so the known error doesn't cover it.", "The gradients are those of the magnetic state, whose order, uneven filling of the orbitals or slight distortion can give a site a gradient or an asymmetry that the structure's symmetry forbids. Where it makes a site's atoms differ, the largest is given. An NQR line leaves out the hyperfine field of that order, which would split it.", "The remaining notes are on the crystal's structure and ground state.", "In our tests on oxides, the gap in r²SCAN with a U missed measured ones by 0.5 eV on average, and was about as often too wide as too narrow.", "r²SCAN+U can choose the wrong magnetic order, or give one to a crystal that really has none."], "caution": "Some of these results are doubtful; see the notes after them.", "values": {"sites": {"Cr": {"Vzz_1e21_V_per_m2": -0.47, "asymmetry": 0.0, "isotope": "53Cr", "quadrupole_coupling_size_MHz": 1.7, "highest_NQR_line_MHz": 0.85}, "V": {"Vzz_1e21_V_per_m2": 7.63, "asymmetry": 0.0, "Vzz_axis": "along c", "isotope": "51V", "quadrupole_coupling_size_MHz": 9.59, "highest_NQR_line_MHz": 2.06}, "W": {"Vzz_1e21_V_per_m2": 6.32, "asymmetry": 0.0}, "O": {"Vzz_1e21_V_per_m2": -4.21, "asymmetry": 0.88, "isotope": "17O", "quadrupole_coupling_size_MHz": 2.61, "highest_NQR_line_MHz": 0.703}}}, "structure": {"cell": {"a": 4.963, "c": 8.836}, "sites": [["Cr", "2c", "1/3", "2/3", 0.25], ["V", "2b", 0, 0, 0], ["W", "2d", "2/3", "1/3", 0.25], ["O", "12i", 0.0104, 0.3435, 0.6306]], "relaxed_in": "r²SCAN+U (U = 1 eV on Cr, 1 eV on V and 3 eV on W)", "starting_structure": "a calculated one from the Alexandria database"}, "ground_state": {"method": "r²SCAN+U", "program": "dft", "energy_above_hull_meV_per_atom": 66, "magnetic_order": "ferromagnetic"}, "notes_on_the_results": {"notes": ["By Löwdin's projections, V's d orbitals hold 3.16 electrons, and dxy + dx²−y² − (dxz + dyz)/2 − dz² is +0.49, with z along the axis of Vzz. These counts move charge from anions to cations, so they compare only between sites with like neighbours, and to about 0.03 electron. A positive imbalance makes Vzz more positive, but uneven p orbitals, which aren't counted, often outweigh it.", "Where the asymmetry is near 1, Vzz's sign and axis say little.", "The remaining notes are on the crystal's structure and ground state.", "The electrons with a U may settle in several states, and this is the lowest that a search found in this cell."]}, "run_times": {"this_property": ["r²SCAN+U single point with electric field gradients (18 atoms, 320 k-points, spin-polarised): 19 s on 16 vCPUs (AMD EPYC).", "r²SCAN+U single point (18 atoms, 320 k-points, spin-polarised): 28 s on 16 vCPUs (AMD EPYC).", "Together these used 13 vCPU-minutes."]}}